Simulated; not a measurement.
{"formula": "In7AlP8", "space_group": "F-43m", "property": "large polarons", "method": {"name": "r²SCAN+rVV10, by Fröhlich's model and Feynman's solution of it, from the band masses, the Born charges and the vibrations at Γ, with the response to a field in r²SCAN", "program": "dft", "known_error": "In our tests on six simple semiconductors and halides, the electrons' coupling lay within 20% of the value that follows from measurements in five (listed by Devreese, arXiv:cond-mat/0004497) and was half of it in CuCl (whose measured phonon we took from memory), and holes, edges of d or f bands and compounds of Pb, Bi or Po weren't tested."}, "notes": ["Spin–orbit coupling is left out. Where an edge is made of the levels of In, other than s levels, it can change that carrier's mass severalfold, and the other values change with the mass.", "Masses are in electron masses, at the polar phonons' energy from each band edge, and α is the Fröhlich coupling. The model leaves out short-range forces, which can trap a carrier whatever its α.", "The remaining notes are on the crystal's structure and ground state.", "The gap in r²SCAN+rVV10 is typically 20 to 30% too narrow, by our tests."], "caution": "Some of these results are doubtful; see the notes after them.", "values": {"electron_frohlich_coupling": 0.146, "electron_polaron_binding_meV": 6.3, "electron_polaron_mass_m_e": 0.11, "hole_frohlich_coupling": 0.337, "hole_polaron_binding_meV": 15, "hole_polaron_mass_m_e": 0.55, "mean_longitudinal_polar_phonon_meV": 43}, "structure": {"cell": {"a": 11.663}, "sites": [["In", "4a", 0, 0, 0], ["In", "24g", 0.0006, 0.25, 0.25], ["Al", "4b", 0.5, 0.5, 0.5], ["P", "16e", 0.3806, 0.3806, 0.3806], ["P", "16e", 0.875, 0.875, 0.875]], "relaxed_in": "r²SCAN+rVV10", "starting_structure": "an ordered model of a disordered alloy, made by putting other elements into a structure from the Materials Project or the Crystallography Open Database and relaxing it with the learned potential PET-OMat"}, "ground_state": {"method": "r²SCAN+rVV10", "program": "dft", "energy_above_hull_meV_per_atom": 9, "magnetic_order": "none"}, "notes_on_the_results": {"notes": ["ε∞ is 9.20 and ε₀ is 12.0, and 1/ε∞ − 1/ε₀, as a mean over directions, is 0.0253. The longitudinal polar modes that screen most lie between 40 and 49 meV.", "Electrons: the conductivity mass is 0.11, and α uses ⟨√m⟩² = 0.10. Summed over the polar modes, α is 0.15, and with a mean phonon of 43 meV the length √(ħ/2mω) is 29.0 Å. The polaron is bound by 6.3 meV, and its mass is 0.11.", "Holes: the conductivity mass is 0.52, and α uses ⟨√m⟩² = 0.56, over 3 bands. Summed over the polar modes, α is 0.34, and with a mean phonon of 43 meV the length √(ħ/2mω) is 12.6 Å. The polaron is bound by 14.6 meV, and its mass is 0.55. By direction and band, the masses run from about 0.080 to 3.2 or more, so one mass stands for them only roughly.", "Each band within 0.12 eV of an edge is calculated out to 0.4 Å⁻¹ from it, and interpolated smoothly between the calculated directions. The conductivity mass is from the carriers' mean squared speed in those bands, by Boltzmann's weights. Their kT is set to two fifths of the phonons' energy, so that a parabolic band's current would be carried at that energy.", "For the coupling and the range of masses, a band is taken as a parabola in each direction, which understates α and the polaron's mass where it flattens further out. Where it doesn't reach the phonons' energy, the parabola is fitted where it comes nearest to that, and is rough. In the coupling, a split-off band counts by its Boltzmann factor at 300 K, or is left out if it's over 0.04 eV away and flat in some direction. A polaron's mass is the conductivity mass times the factor that Feynman's whole solution gives for the ellipsoid that best fits its band.", "With so narrow a calculated gap, ε∞ and a light band's mass can be far off, and the polarons' values with them."]}, "run_times": {"this_property": ["r²SCAN+rVV10 finite-difference Γ-point phonons with their ground state (16 atoms, 4×4×4 k-mesh): 54 s on 16 vCPUs (AMD EPYC).", "r²SCAN DFPT permittivity and Born charges with their ground state (16 atoms, 4×4×4 k-mesh, 4×4×4 k-mesh for the density and further k-points of its own for the field's response): 43 s on 16 vCPUs (AMD EPYC).", "r²SCAN+rVV10 single point with band energies (16 atoms, 3×3×3 k-mesh, bands at 49 k-points): 13 s on 16 vCPUs (AMD EPYC).", "Together these used 29 vCPU-minutes."]}}